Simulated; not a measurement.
{"formula": "LaPtZn2Al", "space_group": "Imm2", "property": "electric field gradients and quadrupole couplings", "method": {"name": "r²SCAN", "program": "dft", "known_error": "These runs use's own PAW data, which differ from the ground state's."}, "notes": ["The gradients are for atoms at rest. Vzz is the tensor's principal value of largest size. A coupling is the size of eQVzz/h, for the isotope's tabulated quadrupole moment Q (Stone, IAEA, INDC(NDS)-0833, 2021). A site's number counts its element's sites in the structure's order.", "Spin–orbit coupling is left out, which can move the gradients at and beside Pt. In our tests it moved some heavy elements' by next to nothing, and Bi's in Bi₂Se₃ by over half.", "We haven't compared a gradient at Pt with measurement, so the known error doesn't cover it."], "caution": "Some of these results are doubtful; see the notes after them.", "values": {"sites": {"La": {"Vzz_1e21_V_per_m2": 10.5, "asymmetry": 0.18, "isotope": "139La", "quadrupole_coupling_size_MHz": 52.2, "highest_NQR_line_MHz": 11.1}, "Pt": {"Vzz_1e21_V_per_m2": -9.04, "asymmetry": 0.79, "Vzz_axis": "along c (towards a neighbouring Zn)"}, "Zn1": {"Vzz_1e21_V_per_m2": 2.87, "asymmetry": 0.73, "isotope": "67Zn", "quadrupole_coupling_size_MHz": 8.47, "highest_NQR_line_MHz": 2.34}, "Zn2": {"Vzz_1e21_V_per_m2": 3.73, "asymmetry": 0.07, "isotope": "67Zn", "quadrupole_coupling_size_MHz": 11.0, "highest_NQR_line_MHz": 3.29}, "Al": {"Vzz_1e21_V_per_m2": 1.58, "asymmetry": 0.84, "isotope": "27Al", "quadrupole_coupling_size_MHz": 5.59, "highest_NQR_line_MHz": 1.52}}}, "structure": {"cell": {"a": 4.104, "b": 4.312, "c": 11.087}, "sites": [["La", "2a", 0, 0, 0], ["Pt", "2a", 0, 0, 0.3819], ["Zn", "2a", 0, 0, 0.6129], ["Zn", "2b", 0, 0.5, 0.2494], ["Al", "2b", 0, 0.5, 0.7516]], "relaxed_in": "r²SCAN", "starting_structure": "a calculated one from the Alexandria database"}, "ground_state": {"method": "r²SCAN", "program": "dft", "energy_above_hull_meV_per_atom": 58, "magnetic_order": "none"}, "notes_on_the_results": {"notes": ["By Löwdin's projections in the DFT code, Pt's d orbitals hold 9.14 electrons, and dxy + dx²−y² − (dxz + dyz)/2 − dz² is −0.01, with z along the axis of Vzz. These counts move charge from anions to cations, so they compare only between sites with like neighbours, and to about 0.03 electron. A positive imbalance makes Vzz more positive, but uneven p orbitals, which aren't counted, often outweigh it.", "The gradient at Pt is what is left of large parts that cancel.", "At La, Zn1, Zn2 and Al, a coarser mesh of k-points may change the gradient by up to a quarter, or by 0.04 × 10²¹ V/m² where it is small.", "Where the asymmetry is near 1, Vzz's sign and axis say little."]}, "run_times": {"this_property": ["r²SCAN single point with electric field gradients (5 atoms, 4,000 k-points): 1.9 min on 4 vCPUs (Intel Xeon).", "r²SCAN single point with electric field gradients on a coarser k-mesh as a check (5 atoms, 1,944 k-points): 64 s on 4 vCPUs (Intel Xeon).", "r²SCAN single point (5 atoms, 864 k-points): 33 s on 4 vCPUs (AMD EPYC).", "Together these used 14 vCPU-minutes."]}}